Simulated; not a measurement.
{"formula": "Li3HoSb2", "space_group": "P-3m1", "property": "point defect", "of": {"defect": "Li on Ho's site"}, "method": {"name": "r²SCAN supercell at one k-point, searched from several starting structures in PBEsol, corrected for its size, and set against HSE06's band edges", "program": "VASP 6.6.1, with our DFT code for the band edges and the permittivity, and pydefect 0.10.1 for the correction", "known_error": "This sort of defect wasn't checked systematically, but donors' levels deeper than 0.1 eV were 0.4 eV from measured ones on average, and anion vacancies' 0.6 eV; formation energies were 0.5 eV off for Schottky and Frenkel pairs, nearly all in halides, and a like calculation of neutral oxygen vacancies was 0.8 eV off; those tests had no host whose gap r²SCAN closes."}, "notes": ["Charges from 0 to −2 were calculated, in a supercell of 54 atoms whose images lie 10.6 Å apart. There, at one mean-value k-point, away from Γ, VASP relaxed eight defect structures with PBEsol, and then, with r²SCAN, the best at each charge that the defect held. A relaxation stops, often at its first step in the second functional, once it is predicted to gain under 4 meV more in the first or 8 meV in the second, and that gain is counted. One that runs out of steps may have up to 50 meV left. The size correction (after Kumagai and Oba) uses a static permittivity of 24 to 27 by axis, from our DFT code's perturbation theory with r²SCAN. That functional gives this crystal next to no gap, so the permittivity is a rough one, from a coarse k-mesh that avoids the points of high symmetry.", "The remaining notes are on the crystal's structure and ground state.", "Ho is calculated as trivalent, with its 4f electrons held in the core, so their moment and levels are left out. Its PAW file is pslibrary's, regenerated with an added f projector that was set by agreement with VASP.", "The ground state's values with spin–orbit coupling are our DFT code's without it, plus the changes that VASP finds in r²SCAN, since our DFT code can't add it with our PAW files that hold 4f electrons in the core."], "caution": "Some of these results are doubtful; see the notes after them.", "values": {"host_band_gap_eV": 0.14, "stable_charges": [0, -1, -2], "further_charges_may_be_stable": true, "transition_levels": [{"charges": "0/-1", "above_valence_band_eV": 0.01, "below_conduction_band_eV": 0.13, "kind": "shallow acceptor"}, {"charges": "-1/-2", "above_valence_band_eV": 0.02, "below_conduction_band_eV": 0.12, "kind": "shallow acceptor"}], "formation_energy_with_fermi_level_at_valence_band_top_eV": {"0": 0.24, "-1": 0.24, "-2": 0.26}, "formation_energy_with_fermi_level_in_mid_gap_eV": 0.12, "growth_for_these_energies": {"favours_the_defect": "most", "chemical_potentials_from_elements_at_0_K_eV": {"Li": -0.97, "Ho": -2.75}, "in_equilibrium_with": ["solid Li₂Sb from the Materials Project"]}, "opposite_growth": {"chemical_potentials_from_elements_at_0_K_eV": {"Li": -0.12, "Ho": -0.19}, "in_equilibrium_with": ["solid LiHoSb (structure by analogy)"], "adds_to_formation_energy_eV": 1.71}}, "structure": {"cell": {"a": 4.519, "c": 7.15}, "sites": [["Li", "1a", 0, 0, 0], ["Li", "2d", "1/3", "2/3", 0.1478], ["Ho", "1b", 0, 0, 0.5], ["Sb", "2d", "1/3", "2/3", 0.7469]], "relaxed_in": "r²SCAN", "starting_structure": "a calculated one from the Materials Project"}, "ground_state": {"method": "r²SCAN", "program": "our DFT code", "energy_above_hull_meV_per_atom": 0, "magnetic_order_without_4f_moments": "none"}, "notes_on_the_results": {"notes": ["Aligned by the mean electrostatic potential, HSE06's valence-band top lies 0.13 eV below r²SCAN's, and its conduction-band bottom 0.01 eV below r²SCAN's, whose gap is 0.02 eV with the supercell's settings. Since its bands meet or nearly do, r²SCAN's edges needn't be the same states as HSE06's, so whatever rests on them is rough. Spin–orbit coupling is left out, and may narrow that gap by up to a few tenths of an eV. The 4f electrons of Ho are held in the core, so any band edge, level or trapping that they would bring is left out. Unless it is said below, a deep level stays put while those edges move, so its depth changes by that edge's shift.", "The level (0/−1) is shallow: no deeper state of its hole was found by a search that began in PBEsol, and a hydrogen-like model with a calculated band mass of 0.23 free-electron masses binds it by under 0.01 eV. The level (−1/−2) is shallow: no deeper state of its hole was found by a search that began in PBEsol, and a hydrogen-like model with a calculated band mass of 0.23 free-electron masses binds it by roughly 0.02 eV.", "At a charge of −2, it has 6 Sb at 3.16 to 3.20 Å and 8 Li at 3.42 to 3.59 Å, where Ho had 6 Sb at 3.15 Å and 8 Li at 3.57 to 3.63 Å.", "No run was made at a positive charge, since the search stops where PBEsol shows no level of the defect's own for more holes, so such a state isn't ruled out.", "With the Fermi level less than 0.01 eV below the conduction-band bottom its energy is below zero, so it would form until it had pushed the Fermi level back.", "With so narrow a gap in r²SCAN the bands are far from parabolic, so the band mass is rough, and so is a shallow level's depth. Only the nearest neighbours are listed, so longer bonds may be left out.", "The remaining notes are on the crystal's structure and ground state.", "The ground state's bands, in r²SCAN, touch or overlap only slightly, and that functional can close a real gap."]}, "run_times": {"this_property": ["Our DFT code, r²SCAN single point, 2 runs (6 atoms): 8 s (100 k-points) and 14 s (384 k-points) on 4 vCPUs (Intel Xeon).", "Our DFT code, HSE06 single point with band energies (6 atoms, 144 k-points, bands at 3 k-points): 39 s on 16 vCPUs (Intel Xeon).", "Our DFT code, r²SCAN single point with band energies (6 atoms, 196 k-points, bands at 4 k-points): 10 s on 4 vCPUs (Intel Xeon).", "Our DFT code, r²SCAN DFPT permittivity and Born charges with their ground state (6 atoms, 75 k-points): 3.1 min on 4 vCPUs (Intel Xeon).", "Our DFT code, r²SCAN DFPT Γ-point phonons with their ground state (6 atoms, 75 k-points): 7.6 min on 4 vCPUs (Intel Xeon).", "pydefect, finite-size charge corrections, 6 runs: 2 s each on 4 vCPUs (Intel Xeon), summing to 12 s.", "Its runs, timed or not, include those on the perfect crystal, and any on an element, but not those behind its hull of competing phases."]}}